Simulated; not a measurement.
{"formula": "Ba3Sr2Si2N6", "space_group": "C2/c", "property": "relaxed structure and formation energy", "method": {"name": "r²SCAN", "program": "dft", "known_error": "On compounds other than oxides and halides in our tests, it missed measured formation enthalpies by 0.06 eV per atom and volumes by 1.6% on average. Its competing phases and elements may have used any of our builds. Put on one zero, their energies agreed within 0.13 meV per atom in nine of ten, but about one magnetic run in fifty ended in another state."}, "notes": ["A learned potential took the relaxation's first steps, and DFT finished it. No distortion of lower symmetry was looked for, except any that an order of spins or orbitals brings, so the crystal may be unstable against one.", "The hull is built from a list of measured and predicted phases of these elements, in the same method. Most of those were relaxed by a learned potential and then loosely by DFT, which in a few left the potential's cell as it was.", "A label such as Ba1 counts that element's sites, in the structure's order.", "The formation energy is relative to bcc Ba, fcc Sr (ferromagnetic in r²SCAN, unlike the real metal; the moments lower that metal by about 8 meV per Sr atom), diamond Si and N₂ molecules.", "Our list of phases has no other structure of this formula, so none was compared.", "The gap in r²SCAN is typically 20 to 30% too narrow, by our tests."], "values": {"formation_energy_eV_per_atom": -1.157, "energy_above_hull_meV_per_atom": 0, "cohesive_energy_eV_per_atom": 4.83, "band_gap_eV": 1.64, "gap_is_direct": false, "least_direct_gap_eV": 1.75, "density_g_per_cm3": 5.11, "volume_Å3_per_atom": 18.2, "magnetic_order": "none", "dimensions_of_bonding": 3, "is_polar": false, "nearest_neighbours_Å": {"Si–N": 1.74, "Sr–N": 2.51, "Ba–N": 2.65}, "neighbours": {"Ba1": "6 N (2 at 2.65, 2 at 2.93 and 2 at 3.13 Å)", "Ba2": "7 N at 2.72 to 3.40 Å and 4 Si at 3.40 to 3.51 Å [1 more N at 3.65 Å]", "Sr": "5 N at 2.51 to 2.72 Å", "Si": "4 N at 1.74 to 1.83 Å and 1 Si at 2.50 Å [SiN₄ tetrahedron, angles 93 to 116°]", "N1 and N2": "1 Si at 1.74 to 1.76 Å, 2 Sr at 2.51 to 2.63 Å and 3 Ba at 2.65 to 3.12 Å", "N3": "2 Si at 1.81 and 1.83 Å (87° apart), 1 Sr at 2.72 Å and 4 Ba at 2.93 to 3.40 Å"}, "shortest_distances_of_other_pairs_Å": {"Sr–Si": 3.16, "Ba–Ba": 3.45, "Ba–Sr": 3.5, "Sr–Sr": 3.51}, "lowest_mixture_of_other_formulas": [{"formula": "Sr5Si2N6", "space_group": "C2/c", "share_of_atoms": 0.4, "formation_energy_eV_per_atom": -1.197, "structure_is_from": "the Materials Project"}, {"formula": "BaSiN2", "space_group": "Cmce", "share_of_atoms": 0.369, "formation_energy_eV_per_atom": -1.372, "structure_is_from": "the Materials Project"}, {"formula": "Ba12N7", "space_group": "P2/m", "share_of_atoms": 0.206, "formation_energy_eV_per_atom": -0.624, "structure_is_from": "our own calculations"}, {"formula": "BaN2", "space_group": "C2/c", "share_of_atoms": 0.024, "formation_energy_eV_per_atom": -0.68, "structure_is_from": "the Materials Project"}], "energy_above_that_mixture_meV_per_atom": -26}, "structure": {"cell": {"a": 10.289, "b": 6.895, "c": 13.564, "beta": 100.5}, "sites": [["Ba", "4e", 0, 0.1032, 0.25], ["Ba", "8f", 0.0576, 0.2336, 0.9918], ["Sr", "8f", 0.1548, 0.4377, 0.7128], ["Si", "8f", 0.2235, 0.3561, 0.4241], ["N", "8f", 0.0683, 0.4482, 0.3744], ["N", "8f", 0.1601, 0.0841, 0.6509], ["N", "8f", 0.2168, 0.0943, 0.4447]], "relaxed_in": "r²SCAN", "before_relaxation": {"source": "a guess, made by putting other elements into another crystal's structure, and relaxing or resizing it with learned potentials", "space_group": "C2/c", "cell": {"a": 10.24, "b": 6.922, "c": 13.507, "beta": 100.52}, "sites": [["Ba", "4e", 0, 0.1061, 0.25], ["Ba", "8f", 0.0567, 0.2342, 0.9932], ["Sr", "8f", 0.1544, 0.4324, 0.7144], ["Si", "8f", 0.224, 0.3582, 0.4247], ["N", "8f", 0.0692, 0.4525, 0.3754], ["N", "8f", 0.1594, 0.0823, 0.6509], ["N", "8f", 0.2144, 0.0964, 0.4434]]}}, "notes_on_the_results": {"notes": ["Through its 6 N, Ba1 shares faces with 2 Ba, edges with 2 Ba, 4 Sr and 2 Si, and corners with 4 Ba (Ba–N–Ba 125 to 164°), 2 Sr and 4 Si. Through its 7 N, Ba2 shares faces with 2 Ba, edges with 3 Ba, 2 Sr and 4 Si, and corners with 4 Ba, 7 Sr and 2 Si. Through its 5 N, Sr shares edges with 4 Ba, 1 Sr and 2 Si, and corners with 8 Ba, 2 Sr (Sr–N–Sr 101°) and 2 Si. Through its 4 N, Si shares edges with 5 Ba, 2 Sr and 1 Si, and corners with 4 Ba and 2 Sr.", "The relaxed crystal is itself among the listed phases, one built by analogy with a form of Ba₃Ca₂Si₂N₆.", "No moments survive from a start with parallel spins.", "The band gap is indirect, from the zone-boundary point k = (1, 0, 0) to Γ. The least direct gap lies at Γ. Here k is in the reciprocal axes of the conventional cell."]}, "run_times": {"relaxation_and_ground_state": ["The learned potential PET-MAD, first guess at the structure, which DFT may not use (26 atoms): 13 s on 4 vCPUs (AMD EPYC).", "r²SCAN single point, 2 runs (26 atoms): 9 s (24 k-points, spin-polarised) and 16 s (100 k-points) on 16 vCPUs (AMD EPYC).", "r²SCAN relaxation (26 atoms, 24 k-points, 5 steps): 13 s on 16 vCPUs (AMD EPYC).", "r²SCAN single point with band energies, 2 runs (26 atoms, 24 k-points): 9 s (bands at 10 k-points) and 15 s (bands at 49 k-points) on 16 vCPUs (AMD EPYC).", "Together these used 17 vCPU-minutes."]}}